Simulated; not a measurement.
{"series": "W (in place of Al) paired with another guest in Al", "what_changes": "the other guest", "about": "These values are gathered from the members' own records, and the series may have further members that aren't given here. A pair of members is compared in the methods that have both. The methods disagree on it if two put it in opposite orders, each by more than any stated margin, and it's otherwise too close to tell if one is within that margin. Signs are counted likewise. A percentage is null where the mean size is within the margin. Agreement between methods doesn't show that they're right.", "quantities": [{"quantity": "the greatest binding energy among the forms calculated, positive where the two attract, in eV", "methods_and_checks": ["Plane-wave PAW DFT in VASP 6.6.1, at 0 K and with no zero-point energy, in one periodic supercell of the ideal crystal. The learned potential PET-MAD proposed starts, and r²SCAN relaxed them. PBEsol and RPBE are single points on those structures, scaled to each one's own volume, and might themselves prefer others. r²SCAN is corrected to a denser k-mesh, on which the other two ran self-consistently. All three share r²SCAN's correction for elastic images. Against five measured pairs of substitutional metals in Cu and Ag, r²SCAN's mean error is 0.03 eV (29%), and it missed our mark on their differences, so close members may be out of order. It binds six measured pairs with interstitial guests in Nb and Ta 8 to 80% too weakly, which met our mark for two interstitials, and missed it for an interstitial with a substitutional guest. Compounds haven't been checked. In three tests in Al and Cu, a larger cell moved r²SCAN's values by 0.001 to 0.08 eV (2 to 60%)."], "members": [{"member": "N (between the sites)", "note": "r²SCAN's are 4.29 Å apart. Its own record lists doubts.", "r²SCAN": 0.114, "PBEsol": 0.106, "RPBE": 0.097}, {"member": "O (between the sites)", "note": "r²SCAN's are 4.31 Å apart. Its own record lists doubts.", "r²SCAN": 0.048, "PBEsol": 0.044, "RPBE": 0.041}], "agreement": {"margin": 0.02, "all methods": {"on_each_member's_sign": {"agree": 2, "disagree": 0}, "on_each_pair's_order": {"agree": 1, "disagree": 0}}, "PBEsol against r²SCAN": {"on_each_member's_sign": {"agree": 2, "disagree": 0}, "on_each_pair's_order": {"agree": 1, "disagree": 0}, "mean_difference": -0.006, "mean_absolute_difference_as_percent_of_the_mean_size": 7.4, "mean_absolute_difference_in_changes_between_members_as_percent_of_their_mean_size": 6.1}, "RPBE against r²SCAN": {"on_each_member's_sign": {"agree": 2, "disagree": 0}, "on_each_pair's_order": {"agree": 1, "disagree": 0}, "mean_difference": -0.012, "mean_absolute_difference_as_percent_of_the_mean_size": 14.8, "mean_absolute_difference_in_changes_between_members_as_percent_of_their_mean_size": 15.2}}}, {"quantity": "the binding energy of the closest form calculated (r²SCAN's lowest of any within 0.15 Å of the least distance), positive where the two attract, in eV", "methods_and_checks": ["Plane-wave PAW DFT in VASP 6.6.1, at 0 K and with no zero-point energy, in one periodic supercell of the ideal crystal. The learned potential PET-MAD proposed starts, and r²SCAN relaxed them. PBEsol and RPBE are single points on those structures, scaled to each one's own volume, and might themselves prefer others. r²SCAN is corrected to a denser k-mesh, on which the other two ran self-consistently. All three share r²SCAN's correction for elastic images. Against five measured pairs of substitutional metals in Cu and Ag, r²SCAN's mean error is 0.03 eV (29%), and it missed our mark on their differences, so close members may be out of order. It binds six measured pairs with interstitial guests in Nb and Ta 8 to 80% too weakly, which met our mark for two interstitials, and missed it for an interstitial with a substitutional guest. Compounds haven't been checked. In three tests in Al and Cu, a larger cell moved r²SCAN's values by 0.001 to 0.08 eV (2 to 60%)."], "members": [{"member": "N (between the sites)", "note": "r²SCAN's are 2.08 Å apart. Its own record lists doubts.", "r²SCAN": -0.813, "PBEsol": -0.692, "RPBE": -0.701}, {"member": "O (between the sites)", "note": "r²SCAN's are 2.18 Å apart. Its own record lists doubts.", "r²SCAN": -0.805, "PBEsol": -0.743, "RPBE": -0.736}], "agreement": {"margin": 0.02, "all methods": {"on_each_member's_sign": {"agree": 2, "disagree": 0}, "on_each_pair's_order": {"agree": 0, "disagree": 0, "too_close_to_tell": 1}}, "PBEsol against r²SCAN": {"on_each_member's_sign": {"agree": 2, "disagree": 0}, "on_each_pair's_order": {"agree": 0, "disagree": 0, "too_close_to_tell": 1}, "mean_difference": 0.0915, "mean_absolute_difference_as_percent_of_the_mean_size": 11.3, "mean_absolute_difference_in_changes_between_members_as_percent_of_their_mean_size": null}, "RPBE against r²SCAN": {"on_each_member's_sign": {"agree": 2, "disagree": 0}, "on_each_pair's_order": {"agree": 0, "disagree": 0, "too_close_to_tell": 1}, "mean_difference": 0.0905, "mean_absolute_difference_as_percent_of_the_mean_size": 11.2, "mean_absolute_difference_in_changes_between_members_as_percent_of_their_mean_size": null}}}]}